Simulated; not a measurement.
{"series": "The ions of CoFClₙ, in the gas", "what_changes": "the number of Cl ligands, n", "about": "These values are gathered from the members' own records, and the series may have further members that aren't given here. A pair of members is compared in the methods that have both. The methods disagree on it if two put it in opposite orders, each by more than any stated margin, and it's otherwise too close to tell if one is within that margin. Signs are counted likewise. A percentage is null where the mean size is within the margin. Agreement between methods doesn't show that they're right.", "quantities": [{"quantity": "the vertical ionisation energy, in eV", "methods_and_checks": ["Single points in PySCF, in a triple-zeta basis with diffuse functions (quadruple zeta for CCSD(T)), on ωB97X-D3(BJ) structures, with a shared spin–orbit shift and, unless the value is vertical, zero-point energy. A member may never have been made. The check that follows covers only the members that are marked as within it. On 24 measured vertical ionisation energies of transition metals' compounds (d⁰ and d¹⁰ halides and oxides, metallocenes and two carbonyls), ωB97M-V is off by a mean of 0.22 eV (2.3%), which passes the limit of 5% that was set beforehand, as do its trends."], "members": [{"member": "CoF", "note": "The methods disagree on the spin of CoF: the quintet is lower in B2GP-PLYP-D3(BJ), by up to 0.10 eV. The relaxed CoF is taken as the triplet in every method. In ωB97M-V, CoF is a mixture of spins (⟨S²⟩ is 2.34, against 2.00 for a pure triplet), and no energy is corrected for that.", "ωB97M-V": 8.77, "PBE0-D3(BJ)": 8.7, "r²SCAN-D4": 8.87, "B2GP-PLYP-D3(BJ)": 8.53, "CCSD(T)": 8.64}, {"member": "CoFCl", "ωB97M-V": 11.09, "PBE0-D3(BJ)": 10.77, "r²SCAN-D4": 10.2, "B2GP-PLYP-D3(BJ)": 11.07, "CCSD(T)": 11.07}, {"member": "CoFCl2", "ωB97M-V": 11.79, "PBE0-D3(BJ)": 11.51, "r²SCAN-D4": 11.09, "B2GP-PLYP-D3(BJ)": 11.74, "CCSD(T)": 11.67}], "agreement": {"margin": 0.05, "all methods": {"on_each_member's_sign": {"agree": 3, "disagree": 0}, "on_each_pair's_order": {"agree": 3, "disagree": 0}}, "PBE0-D3(BJ) against ωB97M-V": {"on_each_member's_sign": {"agree": 3, "disagree": 0}, "on_each_pair's_order": {"agree": 3, "disagree": 0}, "mean_difference": -0.223, "mean_absolute_difference_as_percent_of_the_mean_size": 2.1, "mean_absolute_difference_in_changes_between_members_as_percent_of_their_mean_size": 8.3}, "r²SCAN-D4 against ωB97M-V": {"on_each_member's_sign": {"agree": 3, "disagree": 0}, "on_each_pair's_order": {"agree": 3, "disagree": 0}, "mean_difference": -0.497, "mean_absolute_difference_as_percent_of_the_mean_size": 5.3, "mean_absolute_difference_in_changes_between_members_as_percent_of_their_mean_size": 32.8}, "B2GP-PLYP-D3(BJ) against ωB97M-V": {"on_each_member's_sign": {"agree": 3, "disagree": 0}, "on_each_pair's_order": {"agree": 3, "disagree": 0}, "mean_difference": -0.103, "mean_absolute_difference_as_percent_of_the_mean_size": 1.0, "mean_absolute_difference_in_changes_between_members_as_percent_of_their_mean_size": 7.3}, "CCSD(T) against ωB97M-V": {"on_each_member's_sign": {"agree": 3, "disagree": 0}, "on_each_pair's_order": {"agree": 3, "disagree": 0}, "mean_difference": -0.09, "mean_absolute_difference_as_percent_of_the_mean_size": 0.9, "mean_absolute_difference_in_changes_between_members_as_percent_of_their_mean_size": 3.6}}}, {"quantity": "the adiabatic ionisation energy, in eV", "methods_and_checks": ["Single points in PySCF, in a triple-zeta basis with diffuse functions (quadruple zeta for CCSD(T)), on ωB97X-D3(BJ) structures, with a shared spin–orbit shift and, unless the value is vertical, zero-point energy. A member may never have been made. Each ion has the lowest form that any start reached. Other isomers weren't searched for, and may lie lower. The check that follows covers only the members that are marked as within it. On 23 measured adiabatic ionisation energies of transition metals' compounds (small oxides, carbonyls, Cp compounds and three monofluorides), ωB97M-V is off by a mean of 0.22 eV (2.9%), which passes the limit of 5% that was set beforehand, as do its trends."], "members": [{"member": "CoF", "note": "The methods disagree on the spin of CoF: the quintet is lower in B2GP-PLYP-D3(BJ), by up to 0.10 eV. The relaxed CoF is taken as the triplet in every method. In ωB97M-V, CoF is a mixture of spins (⟨S²⟩ is 2.34, against 2.00 for a pure triplet), and no energy is corrected for that.", "ωB97M-V": 8.71, "PBE0-D3(BJ)": 8.63, "r²SCAN-D4": 8.8, "B2GP-PLYP-D3(BJ)": 8.47, "CCSD(T)": 8.56}, {"member": "CoFCl", "ωB97M-V": 10.9, "PBE0-D3(BJ)": 10.59, "r²SCAN-D4": 10.06, "B2GP-PLYP-D3(BJ)": 10.88, "CCSD(T)": 10.74}, {"member": "CoFCl2", "note": "CoFCl2⁺ has 1 new Cl–Cl contact at a bonding distance (2.01 Å). So this value isn't comparable with an intact ion's. In r²SCAN-D4 the adiabatic ionisation energy is above the vertical one, by up to 0.56 eV in electronic energy, which a method's own lowest structures and states couldn't give. These are single points on ωB97X-D3(BJ)'s, so at least one of the two values is poor there.", "ωB97M-V": 10.7, "PBE0-D3(BJ)": 10.95, "r²SCAN-D4": 11.64, "B2GP-PLYP-D3(BJ)": 10.79, "CCSD(T)": 10.99}], "agreement": {"margin": 0.05, "all methods": {"on_each_member's_sign": {"agree": 3, "disagree": 0}, "on_each_pair's_order": {"agree": 2, "disagree": 1}}, "PBE0-D3(BJ) against ωB97M-V": {"on_each_member's_sign": {"agree": 3, "disagree": 0}, "on_each_pair's_order": {"agree": 2, "disagree": 1}, "mean_difference": -0.0467, "mean_absolute_difference_as_percent_of_the_mean_size": 2.1, "mean_absolute_difference_in_changes_between_members_as_percent_of_their_mean_size": 25.6}, "r²SCAN-D4 against ωB97M-V": {"on_each_member's_sign": {"agree": 3, "disagree": 0}, "on_each_pair's_order": {"agree": 2, "disagree": 1}, "mean_difference": 0.0633, "mean_absolute_difference_as_percent_of_the_mean_size": 6.2, "mean_absolute_difference_in_changes_between_members_as_percent_of_their_mean_size": 81.3}, "B2GP-PLYP-D3(BJ) against ωB97M-V": {"on_each_member's_sign": {"agree": 3, "disagree": 0}, "on_each_pair's_order": {"agree": 3, "disagree": 0}, "mean_difference": -0.0567, "mean_absolute_difference_as_percent_of_the_mean_size": 1.2, "mean_absolute_difference_in_changes_between_members_as_percent_of_their_mean_size": 15.1}, "CCSD(T) against ωB97M-V": {"on_each_member's_sign": {"agree": 3, "disagree": 0}, "on_each_pair's_order": {"agree": 2, "disagree": 1}, "mean_difference": -0.00667, "mean_absolute_difference_as_percent_of_the_mean_size": 2.0, "mean_absolute_difference_in_changes_between_members_as_percent_of_their_mean_size": 20.5}}}, {"quantity": "the adiabatic electron affinity, in eV", "methods_and_checks": ["Single points in PySCF, in a triple-zeta basis with diffuse functions (quadruple zeta for CCSD(T)), on ωB97X-D3(BJ) structures, with a shared spin–orbit shift and, unless the value is vertical, zero-point energy. A member may never have been made. Each ion has the lowest form that any start reached. Other isomers weren't searched for, and may lie lower. The check that follows covers only the members that are marked as within it. On 36 measured adiabatic electron affinities of transition metals' compounds (mostly oxides and carbonyls, with only two halides), ωB97M-V is off by a mean of 0.20 eV (9.8%), which passes the limit of 12% that was set beforehand, as do its trends."], "members": [{"member": "CoF", "note": "The methods disagree on the spin of CoF: the quintet is lower in B2GP-PLYP-D3(BJ), by up to 0.10 eV. The relaxed CoF is taken as the triplet in every method. In ωB97M-V, CoF is a mixture of spins (⟨S²⟩ is 2.34, against 2.00 for a pure triplet), and no energy is corrected for that.", "ωB97M-V": 1.41, "PBE0-D3(BJ)": 1.48, "r²SCAN-D4": 1.53, "B2GP-PLYP-D3(BJ)": 1.58, "CCSD(T)": 1.6}, {"member": "CoFCl", "note": "In the reference determinant of CCSD(T), CoFCl⁻ is a mixture of spins (⟨S²⟩ is 2.19, against 2.00 for a pure triplet), which makes CCSD(T) and B2GP-PLYP-D3(BJ) less sure.", "ωB97M-V": 2.31, "PBE0-D3(BJ)": 2.17, "r²SCAN-D4": 2.42, "B2GP-PLYP-D3(BJ)": 2.12, "CCSD(T)": 2.26}, {"member": "CoFCl2", "ωB97M-V": 4.42, "PBE0-D3(BJ)": 4.12, "r²SCAN-D4": 3.59, "B2GP-PLYP-D3(BJ)": 4.44, "CCSD(T)": 4.26}], "agreement": {"margin": 0.05, "all methods": {"on_each_member's_sign": {"agree": 3, "disagree": 0}, "on_each_pair's_order": {"agree": 3, "disagree": 0}}, "PBE0-D3(BJ) against ωB97M-V": {"on_each_member's_sign": {"agree": 3, "disagree": 0}, "on_each_pair's_order": {"agree": 3, "disagree": 0}, "mean_difference": -0.123, "mean_absolute_difference_as_percent_of_the_mean_size": 6.3, "mean_absolute_difference_in_changes_between_members_as_percent_of_their_mean_size": 12.3}, "r²SCAN-D4 against ωB97M-V": {"on_each_member's_sign": {"agree": 3, "disagree": 0}, "on_each_pair's_order": {"agree": 3, "disagree": 0}, "mean_difference": -0.2, "mean_absolute_difference_as_percent_of_the_mean_size": 13.0, "mean_absolute_difference_in_changes_between_members_as_percent_of_their_mean_size": 31.6}, "B2GP-PLYP-D3(BJ) against ωB97M-V": {"on_each_member's_sign": {"agree": 3, "disagree": 0}, "on_each_pair's_order": {"agree": 3, "disagree": 0}, "mean_difference": 0.0, "mean_absolute_difference_as_percent_of_the_mean_size": 4.7, "mean_absolute_difference_in_changes_between_members_as_percent_of_their_mean_size": 12.0}, "CCSD(T) against ωB97M-V": {"on_each_member's_sign": {"agree": 3, "disagree": 0}, "on_each_pair's_order": {"agree": 3, "disagree": 0}, "mean_difference": -0.00667, "mean_absolute_difference_as_percent_of_the_mean_size": 4.9, "mean_absolute_difference_in_changes_between_members_as_percent_of_their_mean_size": 11.6}}}, {"quantity": "the peak of the total cross section for ionisation by electrons, in Å²", "methods_and_checks": ["The binary-encounter-Bethe (BEB) model, on PySCF's Hartree–Fock orbitals with its threshold moved to DFT's ionisation energy, or on G₀W₀'s levels from ωB97X-D3(BJ). Both have core potentials beyond Ne. On 1 measured peak cross section of a transition metal's compound, BEB on Hartree–Fock's levels is off by 0.30 Å² (2.0%), but that is too few to judge."], "members": [{"member": "CoF", "note": "Hartree–Fock's electronic state is only partly like DFT's, so the sum on its levels is rougher than usual. The methods disagree on the spin of CoF: the quintet is lower in B2GP-PLYP-D3(BJ), by up to 0.10 eV. The relaxed CoF is taken as the triplet in every method. Its own record has more doubts.", "BEB on Hartree–Fock's levels": 4.18, "BEB on G₀W₀'s levels": 5.67}, {"member": "CoFCl", "BEB on Hartree–Fock's levels": 7.11, "BEB on G₀W₀'s levels": 7.49}, {"member": "CoFCl2", "BEB on Hartree–Fock's levels": 9.13, "BEB on G₀W₀'s levels": 10.4}], "agreement": {"BEB on G₀W₀'s levels against BEB on Hartree–Fock's levels": {"on_each_member's_sign": {"agree": 3, "disagree": 0}, "on_each_pair's_order": {"agree": 3, "disagree": 0}, "mean_difference": 1.05, "mean_absolute_difference_as_percent_of_the_mean_size": 15.4, "mean_absolute_difference_in_changes_between_members_as_percent_of_their_mean_size": 22.4}}}, {"quantity": "the mean static electronic polarisability, in Å³", "methods_and_checks": ["ωB97M-V without its VV10 term, in PySCF, with all electrons in x2c-TZVPPall and diffuse functions. The polarisability is the electronic part alone, from the dipole in small static fields. The check that follows covers only the members that are marked as within it. On 16 measured polarisabilities (of hydrides, halides, three metallocenes and OsO4), ωB97M-V is off by a mean of 0.31 Å³ (3.6%), which passes the limit of 6% that was set beforehand, as do its trends."], "members": [{"member": "CoF", "note": "The methods disagree on the spin of CoF: the quintet is lower in B2GP-PLYP-D3(BJ), by up to 0.10 eV. The relaxed CoF is taken as the triplet in every method. In ωB97M-V, CoF is a mixture of spins (⟨S²⟩ is 2.34, against 2.00 for a pure triplet), and no energy is corrected for that.", "ωB97M-V": 6.28}, {"member": "CoFCl", "ωB97M-V": 5.59}, {"member": "CoFCl2", "ωB97M-V": 9.37}]}]}